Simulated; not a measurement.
{"property": "formation energy and charge levels of a defect in a 2D semiconductor or insulator", "host": "monolayer SnO (litharge type)", "formula": "SnO", "defect": "C on a site of O", "symbol": "C_O", "series": ["Atoms on a site of O, in monolayer SnO, with what is put in changing", "Monolayers with C on the site of an anion, with the host changing"], "method": "Plane-wave PAW DFT in our DFT code, on a free-standing monolayer that repeats only in its plane, with no symmetry and no vibrations. r²SCAN+rVV10 made 70 rough relaxations in a cell of 64 sites at one k-point, from different sites, remade bonds, random moves and net spins, and from the lowest neutral shapes among 120 relaxations in the learned potential PET-MAD and in another. r²SCAN+rVV10 relaxed the lowest few at each charge in the main cell of 100 sites at Γ, and HSE06, which has no dispersion here, relaxed the lowest few of those, and each charge's shape at the next. r²SCAN+rVV10 also tried HSE06's lowest. rev-vdW-DF2 relaxed only r²SCAN+rVV10's lowest, or failing that HSE06's. Each of these three functionals has its own lattice, which is held. Forces were brought under 0.025 eV/Å. The charges from −2 to +2 were tried. The screened hybrid is a single point on HSE06's structure. It is r²SCAN with a share of exact exchange that follows the sheet's calculated screening, from 21% at short range to 100% at long range. Spin–orbit coupling is only in the values that name it, which are single points with any moment along the normal. Each listed charge's lowest state in the main cell was tested by our DFT code's search for lower electronic states. A charged cell is corrected to a lone defect by our own form of the dielectric-slab correction (after Komsa and others, Phys. Rev. X 4, 031044), with r²SCAN+rVV10's static polarisabilities and the far atoms' potentials.", "lab_check_and_known_error": "This kind missed its lab check for levels, sites and ionisation energies, and passed it for the type of doping. The levels were measured by tunnelling in Mo and W dichalcogenides on substrates, while these sheets are free, and are themselves uncertain by 0.1 to 0.35 eV. With spin–orbit shifts added, HSE06's one-electron levels missed 21 measured depths by 0.30 eV on average (14% of the gap, against a mark of 10%), mostly by being shallower, and ordered 87% of clearly different pairs rightly. Its charge transition levels missed 12 by 0.29 eV (15%), the screened hybrid's by 0.27 (14%), and both ordered only 55% rightly. HSE06 had the measured type of doping in 24 of 26 cases, and the site, shape or spin in 10 of 14, some of them measured on thicker crystals, and two hosts' ionisation energies missed by 3% on average. Before doubtful measurements were set aside those were 25 of 29, 10 of 15 and, for three hosts, 6%. No formation energy was checked against a measurement. In r²SCAN+rVV10, and mostly in Mo and W dichalcogenides, a cell about twice as large moved formation energies and levels by 0.02 eV on average (under 1% of the mean energy or gap), though a shallow carrier's can move by 0.2. In that functional VASP repeated 49 formation energies to 0.02 eV on average (0.7% of their mean size), and 99 levels to under 0.01 eV (0.3% of the gap). In 59 cases from across this kind, a search with three times the starts found an HSE06 state that was over 0.1 eV lower (4% of a typical gap) at 10 of 195 charges, by up to 0.85 eV, though at none in a Mo or W dichalcogenide.", "definitions": "A defect counts as named while its guests stay near their sites and no other atom leaves its own by most of a bond. Other defects of the same atoms, such as swaps, weren't searched in full. Charge transition levels are thermodynamic, between the lowest shapes and spins found at each charge, and include the weakly screened energy of charging a sheet in vacuum. Of the band gaps, only the screened hybrid's and G₀W₀'s have that energy too, so a level just beyond another method's edge (a negative depth) can be inside a free sheet's gap. The screened hybrid's depths can be a few tenths of an eV too large, as its gap is mostly wider than G₀W₀'s and lacks spin–orbit coupling. A substrate or a dielectric would narrow the gap, and make donors and acceptors shallower. A carrier spreads over the cell if its mean weight on the outer half of the atoms is over 60% of that on all. A charge that is only such a carrier isn't counted, and a method that doesn't hold a charge has no value for its levels. A defect that is positive at mid-gap acts as a donor, and one that is negative as an acceptor, while a neutral one may still be a deep trap. There two charges are given where a level lies within 0.1 eV, and a neutral defect's spread carrier counts as given up. The screening length is 2π times the in-plane polarisability. One-electron levels are Kohn–Sham eigenvalues above that method's valence band, aligned by the far atoms with no charge correction. They're among the ten bands on either side of the last filled one, less those that spread over the cell. Without spin or spin–orbit coupling each holds two electrons. HSE06's solid reservoirs have r²SCAN+rVV10's cells, which are scaled to its own minimum unless they hold layers, chains or molecules. In a limit that is rich in one of the host's elements, the monolayer sets the other's, and no further compound is considered. A method in which the monolayer is unstable against its elements has no such limits. Heights count from the bent sheet, and nearest atoms are in Å from the defect's middle, with z along the normal. Moments are Hirshfeld's. A small v is a vacancy.", "notes": ["The defects' structures include a slight distortion of the whole sheet.", "The charge +3 wasn't tried, and may be stable too."], "host_values": {"lattice_constants_Å": {"HSE06": [3.778], "r²SCAN+rVV10": [3.755], "rev-vdW-DF2": [3.815]}, "bonds_in_HSE06_Å": {"Sn–O": [2.22]}, "band_gap_eV": {"HSE06": 3.99, "screened hybrid": 5.62, "r²SCAN+rVV10": 3.42, "rev-vdW-DF2": 3.05, "r²SCAN+rVV10 with spin–orbit coupling": 3.41, "G₀W₀ from r²SCAN, on HSE06's structure": 5.5}, "valence_band_from_the_vacuum_eV": {"HSE06": -6.1, "screened hybrid": -7.05, "r²SCAN+rVV10": -5.85, "rev-vdW-DF2": -5.58, "r²SCAN+rVV10 with spin–orbit coupling": -5.86}, "static_screening_length_in_r²SCAN+rVV10_Å": 35.6, "carriers_trapped_by_the_perfect_sheet": {"about": "In the same cells and methods, the sheet with no defect was searched for a pair of holes or of electrons that traps itself, from joined atoms and broken bonds, and in HSE06 for a single carrier, from a few distortions. A positive depth means that they are lower trapped than in the band, and a negative one that the state is metastable. No barrier to trapping was calculated, and none of this was checked against a measurement.", "states": [{"carriers": "an electron", "structure_in_HSE06": "Of the host's atoms, these have drawn apart: O–Sn from 2.22 to 3.40 Å (×2). The sheet bends by 0.2 Å across the cell. The largest moment is 0.62 μB, on Sn.", "transition": "(0/-1)", "below_the_conduction_band_eV": {"HSE06": 0.28, "screened hybrid": 0.99}}, {"carriers": "two electrons", "structure_in_HSE06": "Of the host's atoms, these have drawn together: Sn–Sn from 3.78 to 2.96 Å. Of the host's atoms, these have drawn apart: O–Sn from 2.22 to 3.37 Å (×2) and O–Sn from 2.22 to 3.41 Å (×2). The sheet bends by 0.2 Å across the cell.", "transition": "(0/-2)", "below_the_conduction_band_eV": {"HSE06": 0.14, "screened hybrid": 0.84, "r²SCAN+rVV10": -0.21}}, {"carriers": "a hole", "structure_in_HSE06": "No bond is made or broken. The largest moment is 0.52 μB, on Sn.", "transition": "(+1/0)", "above_the_valence_band_eV": {"HSE06": 0.01, "screened hybrid": 0.78}}, {"carriers": "two holes", "structure_in_HSE06": "One O lies 0.25 Å from the sheet's middle plane, with 1 O at 1.45 Å and 2 Sn at 2.18 and 2.20 Å. A site of O is empty, and around it Sn–Sn is 3.74, 3.85, 3.89, 4.02, 4.16 and 4.33 Å, against 3.54 and 3.78 Å in the perfect sheet. Of the host's atoms, these have drawn apart: O–Sn from 2.22 to 2.68 Å and O–Sn from 2.22 to 2.90 Å. The sheet bends by 0.3 Å across the cell.", "transition": "(+2/0)", "above_the_valence_band_eV": {"HSE06": -1.02, "screened hybrid": -0.39, "r²SCAN+rVV10": -1.55}}]}, "formation_energy_eV_per_formula_unit": {"HSE06": -2.35, "r²SCAN+rVV10": -2.63, "rev-vdW-DF2": -2.62}}, "formation_energy_when_neutral_eV": {"from graphite and O₂ gas": {"HSE06": 6.86, "r²SCAN+rVV10": 7.01, "rev-vdW-DF2": 6.84}, "on the two limits": "They are lower bounds, since a guest's own compounds with the host's elements may form first, which can raise them by several eV.", "Sn-rich, with C from graphite": {"HSE06": 4.51, "r²SCAN+rVV10": 4.38, "rev-vdW-DF2": 4.22}, "O-rich, with C from graphite": {"HSE06": 6.86, "r²SCAN+rVV10": 7.01, "rev-vdW-DF2": 6.84}}, "charge_with_the_Fermi_level_at_mid_gap": {"HSE06": "-1", "screened hybrid": "-1", "r²SCAN+rVV10": "-1", "rev-vdW-DF2": "0 or -1"}, "charges_stable_within_the_gap": {"HSE06": [2, 1, 0, -1, -2], "screened hybrid": [2, 1, 0, -1, -2]}, "charge_transition_levels": [{"transition": "(+2/+1)", "from_the_vacuum_eV": {"HSE06": -5.4, "screened hybrid": -5.63, "r²SCAN+rVV10": -5.61, "rev-vdW-DF2": -5.3, "r²SCAN+rVV10 with spin–orbit coupling": -5.62}, "above_the_valence_band_eV": {"HSE06": 0.7, "screened hybrid": 1.42, "r²SCAN+rVV10": 0.24, "rev-vdW-DF2": 0.29, "r²SCAN+rVV10 with spin–orbit coupling": 0.24}, "below_the_conduction_band_eV": {"HSE06": 3.29, "screened hybrid": 4.2, "r²SCAN+rVV10": 3.18, "rev-vdW-DF2": 2.76, "r²SCAN+rVV10 with spin–orbit coupling": 3.17}}, {"transition": "(+1/0)", "from_the_vacuum_eV": {"HSE06": -4.7, "screened hybrid": -5.1, "r²SCAN+rVV10": -5.09, "rev-vdW-DF2": -4.66, "r²SCAN+rVV10 with spin–orbit coupling": -5.1}, "above_the_valence_band_eV": {"HSE06": 1.4, "screened hybrid": 1.95, "r²SCAN+rVV10": 0.76, "rev-vdW-DF2": 0.92, "r²SCAN+rVV10 with spin–orbit coupling": 0.76}, "below_the_conduction_band_eV": {"HSE06": 2.59, "screened hybrid": 3.67, "r²SCAN+rVV10": 2.66, "rev-vdW-DF2": 2.13, "r²SCAN+rVV10 with spin–orbit coupling": 2.65}}, {"transition": "(0/-1)", "from_the_vacuum_eV": {"HSE06": -4.34, "screened hybrid": -4.55, "r²SCAN+rVV10": -4.35, "rev-vdW-DF2": -4.15, "r²SCAN+rVV10 with spin–orbit coupling": -4.36}, "above_the_valence_band_eV": {"HSE06": 1.76, "screened hybrid": 2.5, "r²SCAN+rVV10": 1.5, "rev-vdW-DF2": 1.44, "r²SCAN+rVV10 with spin–orbit coupling": 1.5}, "below_the_conduction_band_eV": {"HSE06": 2.23, "screened hybrid": 3.12, "r²SCAN+rVV10": 1.91, "rev-vdW-DF2": 1.61, "r²SCAN+rVV10 with spin–orbit coupling": 1.91}}, {"transition": "(-1/-2)", "from_the_vacuum_eV": {"HSE06": -3.12, "screened hybrid": -3.2, "r²SCAN+rVV10": -3.05, "rev-vdW-DF2": -3.0, "r²SCAN+rVV10 with spin–orbit coupling": -3.07}, "above_the_valence_band_eV": {"HSE06": 2.98, "screened hybrid": 3.85, "r²SCAN+rVV10": 2.8, "rev-vdW-DF2": 2.58, "r²SCAN+rVV10 with spin–orbit coupling": 2.79}, "below_the_conduction_band_eV": {"HSE06": 1.01, "screened hybrid": 1.77, "r²SCAN+rVV10": 0.61, "rev-vdW-DF2": 0.47, "r²SCAN+rVV10 with spin–orbit coupling": 0.62}}], "agreement_of_the_methods": "HSE06, r²SCAN+rVV10 and rev-vdW-DF2 agree on the sign of the formation energy from the elements, and span 0.17 eV, or 2% of the largest. HSE06, screened hybrid, r²SCAN+rVV10 and rev-vdW-DF2 agree on its charge at mid-gap, though a level lies close to there. From the vacuum, the 4 functionals' (+2/+1) levels span 0.33 eV, or 8% of HSE06's gap. From the vacuum, the 4 functionals' (+1/0) levels span 0.44 eV, or 11% of HSE06's gap. From the vacuum, the 4 functionals' (0/-1) levels span 0.40 eV, or 10% of HSE06's gap. From the vacuum, the 4 functionals' (-1/-2) levels span 0.20 eV, or 5% of HSE06's gap.", "states": [{"charge": 2, "method": "HSE06", "net_spin_μB": 0, "structure": "One O lies 0.44 Å along the normal and 1.09 Å sideways from a site of O, with 1 C at 1.25 Å and 1 Sn at 2.23 Å. From it, that site's other neighbours are 3 Sn at 2.86, 3.03 and 3.16 Å. One C lies 0.22 Å along the normal and 0.63 Å sideways from a site of O, with 1 O at 1.25 Å and 2 Sn at 2.31 and 2.38 Å. From it, that site's other neighbours are 2 Sn at 2.83 and 3.11 Å. Those two sites are 2.67 Å apart, in one plane of atoms. Of the host's atoms, these have drawn apart: O–Sn from 2.22 to 2.84 Å. The sheet bends by 0.4 Å across the cell.", "Bader_charges_e": ["O -1.29", "C +0.20"], "one_electron_levels_in_the_gap_eV": {"HSE06": ["0.77: filled, 51% on Sn, 27% on C, 22% on O", "2.50: empty, 37% on Sn, 34% on C, 28% on O", "3.40: empty, 69% on Sn, 28% on O", "3.45: empty, 72% on Sn, 27% on O", "3.71: empty, 71% on Sn, 28% on O", "3.79: empty, 71% on Sn, 29% on O", "3.82: empty, 69% on Sn, 30% on O", "3.87: empty, 69% on Sn, 31% on O"], "r²SCAN+rVV10 with spin–orbit coupling": ["0.61 (×2): filled", "1.71 (×2): empty", "2.71 (×2): empty", "2.80 (×2): empty", "3.10 (×2): empty", "3.16 (×2): empty", "3.21 (×2): empty", "3.28 (×2): empty"]}, "charge_correction_eV": 2.96, "nearest_atoms": ["O -0.15 -0.11 0.47", "C -0.63 0.79 -0.24", "Sn -2.91 0.91 -0.92", "O 2.40 -2.09 0.02", "Sn 2.62 -0.35 1.15", "Sn -1.31 -1.31 1.95", "Sn -1.22 3.28 0.98", "Sn 0.87 1.69 -1.74", "Sn 0.72 -2.76 -1.02", "O -2.96 2.95 -0.22", "O 2.39 1.28 -0.30", "O 0.46 3.30 -0.37", "O -0.73 -2.77 0.56", "O -2.88 -1.07 0.63"], "next_states_found": [{"higher_by_eV": {"HSE06": 0.0}, "net_spin_μB": 0, "structure": "One O lies 0.32 Å along the normal and 1.13 Å sideways from a site of O, with 1 C at 1.25 Å and 1 Sn at 2.25 Å. From it, that site's other neighbours are 3 Sn at 2.96, 3.02 and 3.04 Å. One O lies 0.71 Å along the normal and 0.66 Å sideways from a site of O, with 3 Sn at 2.04, 2.10 and 2.23 Å. From it, that site's other neighbours are 1 Sn at 3.08 Å. One C lies 0.31 Å along the normal and 0.79 Å sideways from a site of O, with 1 O at 1.25 Å and 2 Sn at 2.28 and 2.50 Å. From it, that site's other neighbours are 2 Sn at 2.65 and 3.17 Å. Of the host's atoms, these have drawn apart: O–Sn from 2.22 to 2.68 Å and O–Sn from 2.22 to 2.83 Å. The sheet bends by 0.4 Å across the cell."}]}, {"charge": 1, "method": "HSE06", "net_spin_μB": 1, "structure": "One O lies 0.54 Å along the normal and 1.20 Å sideways from a site of O, with 1 C at 1.34 Å and 1 Sn at 2.10 Å. From it, that site's other neighbours are 3 Sn at 2.80, 2.94 and 3.25 Å. One C lies 0.09 Å along the normal and 0.40 Å sideways from a site of O, with 1 O at 1.34 Å and 3 Sn at 2.26, 2.29 and 2.45 Å. From it, that site's other neighbours are 1 Sn at 3.03 Å. Those two sites are 2.67 Å apart, in one plane of atoms. Of the host's atoms, these have drawn apart: O–Sn from 2.22 to 2.68 Å. The sheet bends by 0.4 Å across the cell.", "largest_moments_μB": ["C 0.34", "Sn 0.20", "O 0.15", "Sn 0.14"], "Bader_charges_e": ["O -1.27", "C -0.28"], "one_electron_levels_in_the_gap_eV": {"HSE06": ["0.86: up, filled, 50% on Sn, 28% on C, 22% on O", "1.22: up, filled, 44% on Sn, 31% on C, 25% on O", "3.43: up, empty, 69% on Sn, 28% on O", "3.65: up, empty, 71% on Sn, 28% on O", "3.80: up, empty, 71% on Sn, 29% on O", "3.85: up, empty, 71% on Sn, 29% on O", "3.88: up, empty, 68% on Sn, 30% on O", "1.06: down, filled, 51% on Sn, 28% on C, 21% on O", "2.71: down, empty, 49% on Sn, 27% on C, 24% on O", "3.45: down, empty, 69% on Sn, 28% on O", "3.66: down, empty, 71% on Sn, 28% on O", "3.86: down, empty, 71% on Sn, 29% on O", "3.91: down, empty, 69% on Sn, 30% on O"], "r²SCAN+rVV10 with spin–orbit coupling": ["0.77: filled", "0.93: filled", "1.12: filled", "2.11: empty", "2.80 (×2): empty", "3.06 (×2): empty", "3.21 (×2): empty", "3.25 (×2): empty", "3.28: empty", "3.31: empty"]}, "charge_correction_eV": 0.74, "nearest_atoms": ["O -0.15 -0.12 0.55", "C -0.70 0.89 -0.14", "Sn -2.83 0.84 -0.98", "O 2.36 -2.23 0.07", "Sn -1.29 -1.33 1.83", "Sn 2.56 -0.45 1.20", "Sn -1.05 3.07 0.92", "Sn 0.85 1.57 -1.64", "Sn 0.71 -2.81 -1.05", "O 2.43 1.13 -0.26", "O -2.90 2.96 -0.26", "O -0.79 -2.86 0.47", "O 0.76 3.31 -0.37", "O -2.88 -1.12 0.49"], "next_states_found": [{"higher_by_eV": {"HSE06": 0.91}, "net_spin_μB": 1, "structure": "One C lies 0.07 Å along the normal from a site of O, with 4 Sn at 2.15 (×2) and 2.25 (×2) Å. The sheet bends by 0.2 Å across the cell."}]}, {"charge": 0, "method": "HSE06", "net_spin_μB": 0, "structure": "One C lies on a site of O, with 4 Sn at 2.20 Å.", "Bader_charges_e": ["C -1.40"], "one_electron_levels_in_the_gap_eV": {"HSE06": ["0.41 (×2): up, filled, 61% on Sn, 21% on O, 17% on C", "1.68: up, empty, 55% on Sn, 27% on C, 18% on O", "0.41 (×2): down, filled, 61% on Sn, 21% on O, 17% on C", "1.68: down, empty, 55% on Sn, 27% on C, 18% on O"], "r²SCAN+rVV10 with spin–orbit coupling": ["0.32 (×4): filled", "1.19 (×2): empty"]}, "nearest_atoms": ["C 0.00 0.00 -0.01", "Sn 0.10 -1.95 0.98", "Sn -0.10 1.95 0.98", "Sn 1.97 0.11 -0.99", "Sn -1.97 -0.11 -0.99", "O -1.92 -2.13 0.08", "O 1.92 2.13 0.08", "O -2.15 1.90 -0.07", "O 2.15 -1.90 -0.07"], "next_states_found": [{"higher_by_eV": {"HSE06": 0.24}, "net_spin_μB": 2, "structure": "One C lies 0.09 Å along the normal from a site of O, with 4 Sn at 2.19 (×2) and 2.24 (×2) Å. The sheet bends by 0.1 Å across the cell."}, {"higher_by_eV": {"HSE06": 0.32}, "net_spin_μB": 0, "structure": "One O lies 0.19 Å along the normal and 1.03 Å sideways from a site of O, with 1 C at 1.45 Å and 1 Sn at 2.06 Å. From it, that site's other neighbours are 3 Sn at 2.61, 2.82 and 2.89 Å. One C lies 0.12 Å along the normal and 0.36 Å sideways from a site of O, with 1 O at 1.45 Å and 3 Sn at 2.23 and 2.25 (×2) Å. From it, that site's other neighbours are 1 Sn at 2.83 Å. Those two sites are 2.67 Å apart, in one plane of atoms. Of the host's atoms, these have drawn apart: O–Sn from 2.22 to 2.98 Å. The sheet bends by 0.3 Å across the cell."}]}, {"charge": -1, "method": "HSE06", "net_spin_μB": 1, "structure": "One C lies on a site of O, with 4 Sn at 2.20 Å.", "largest_moments_μB": ["C 0.32", "Sn 0.12", "Sn 0.12", "Sn 0.12", "Sn 0.12"], "Bader_charges_e": ["C -1.52"], "one_electron_levels_in_the_gap_eV": {"HSE06": ["0.03 (×2): up, filled, 60% on Sn, 39% on O", "0.06: up, filled, 61% on Sn, 38% on O", "0.47 (×2): up, filled, 57% on Sn, 22% on C, 20% on O", "1.09: up, filled, 56% on Sn, 26% on C, 19% on O", "0.04 (×3): down, filled, 60% on Sn, 39% on O", "0.09: down, filled, 63% on Sn, 36% on O", "0.76 (×2): down, filled, 58% on Sn, 24% on C, 18% on O", "2.23: down, empty, 56% on Sn, 28% on C, 16% on O"], "r²SCAN+rVV10 with spin–orbit coupling": ["0.04 (×6): filled", "0.07 (×2): filled", "0.50 (×2): filled", "0.72 (×2): filled", "1.06: filled", "1.78: empty"]}, "charge_correction_eV": 0.74, "nearest_atoms": ["C 0.00 0.00 0.02", "Sn 1.90 0.09 -1.07", "Sn -1.90 -0.09 -1.07", "Sn 0.09 -1.95 1.04", "Sn -0.09 1.95 1.04", "O 2.12 -1.96 -0.14", "O -2.12 1.96 -0.14", "O -1.90 -2.19 0.06", "O 1.90 2.19 0.06"]}, {"charge": -2, "method": "HSE06", "net_spin_μB": 0, "structure": "One C lies 0.24 Å along the normal from a site of O, with 4 Sn at 2.15 (×2) and 2.19 (×2) Å. Of the host's atoms, these have drawn apart: O–Sn from 2.22 to 2.77 Å (×2).", "Bader_charges_e": ["C -1.69"], "one_electron_levels_in_the_gap_eV": {"HSE06": ["0.08 (×3): filled, 61% on Sn, 38% on O", "0.16 (×2): filled, 61% on Sn, 39% on O", "0.71: filled, 55% on Sn, 30% on C, 16% on O", "0.79: filled, 55% on Sn, 28% on C, 17% on O", "1.42: filled, 58% on Sn, 27% on C, 15% on O"], "r²SCAN+rVV10 with spin–orbit coupling": ["0.10 (×4): filled", "0.13 (×2): filled", "0.17 (×4): filled", "0.85 (×2): filled", "0.89 (×2): filled", "1.47 (×2): filled"]}, "charge_correction_eV": 2.99, "nearest_atoms": ["C 0.00 0.00 0.21", "Sn 1.73 0.00 -1.13", "Sn -1.73 -0.01 -1.13", "Sn -0.01 1.93 1.16", "Sn 0.01 -1.93 1.16", "O 1.88 -2.18 -0.11", "O -1.86 -2.20 -0.10", "O -1.88 2.18 -0.11", "O 1.86 2.20 -0.10"], "next_states_found": [{"higher_by_eV": {"HSE06": 0.06}, "net_spin_μB": 0, "structure": "One C lies on a site of O, with 4 Sn at 2.18 Å."}]}], "lowest_neutral_shapes_of_the_search": [{"method": "r²SCAN+rVV10, roughly, in the small cell", "above_the_lowest_eV": 0.0, "net_spin_μB": 0, "structure": "One C lies on a site of O, with 4 Sn at 2.19 Å. From it, that site's other neighbours are 4 O at 2.85 Å."}, {"method": "r²SCAN+rVV10, roughly, in the small cell", "above_the_lowest_eV": 0.41, "net_spin_μB": 0, "structure": "One O lies 0.89 Å along the normal and 0.73 Å sideways from a site of O, with 3 Sn at 2.00, 2.17 and 2.19 Å. From it, that site's other neighbours are 3 O at 2.54, 2.62 and 3.01 Å and 1 Sn at 3.64 Å. One O lies 0.89 Å along the normal and 0.73 Å sideways from a site of O, with 3 Sn at 2.00, 2.17 and 2.19 Å. From it, that site's other neighbours are 3 O at 2.54, 2.62 and 3.01 Å and 1 Sn at 3.65 Å. One C lies 0.26 Å along the normal and 0.19 Å sideways from a site of O, with 4 Sn at 2.03, 2.24 (×2) and 2.35 Å. From it, that site's other neighbours are 2 O at 2.83 Å. Of the host's atoms, these have drawn together: Sn–Sn from 3.55 to 3.18 Å (×2). The sheet bends by 0.4 Å across the cell."}, {"method": "r²SCAN+rVV10, roughly, in the small cell", "above_the_lowest_eV": 0.63, "net_spin_μB": 0, "structure": "One O lies 0.33 Å along the normal and 0.93 Å sideways from a site of O, with 3 Sn at 2.06, 2.10 and 2.36 Å. From it, that site's other neighbours are 3 O at 2.67, 3.06 and 3.11 Å and 1 Sn at 3.07 Å. One C lies 0.26 Å along the normal and 1.24 Å sideways from a site of O, with 1 O at 1.51 Å and 3 Sn at 2.18, 2.23 and 2.37 Å. From it, that site's other neighbours are 2 O at 2.97 and 3.16 Å and 1 Sn at 3.09 Å. Those two sites are 2.65 Å apart, in one plane of atoms. Of the host's atoms, these have drawn apart: O–Sn from 2.21 to 2.81 Å and O–Sn from 2.21 to 3.12 Å. The sheet bends by 0.2 Å across the cell."}, {"method": "r²SCAN+rVV10, roughly, in the small cell", "above_the_lowest_eV": 0.65, "net_spin_μB": 0, "structure": "One O lies 0.14 Å along the normal and 0.92 Å sideways from a site of O, with 1 C at 1.47 Å and 1 Sn at 2.08 Å. From it, that site's other neighbours are 3 Sn at 2.62, 2.71 and 2.79 Å and 3 O at 2.70, 2.89 and 3.01 Å. One C lies 0.14 Å along the normal and 0.42 Å sideways from a site of O, with 1 O at 1.47 Å and 3 Sn at 2.23 and 2.26 (×2) Å. From it, that site's other neighbours are 1 Sn at 2.77 Å and 3 O at 2.86, 2.89 and 2.95 Å. Those two sites are 2.65 Å apart, in one plane of atoms. Of the host's atoms, these have drawn apart: O–Sn from 2.21 to 2.97 Å. The sheet bends by 0.3 Å across the cell."}], "run_times": ["r²SCAN+rVV10 single point in our DFT code (64 atoms): 26 s on 4 vCPUs (AMD EPYC).", "r²SCAN+rVV10 rough relaxations of the search, up to eight in turn, in our DFT code, 18 runs (64 atoms): 61 to 1,253 s each on 4 vCPUs (AMD EPYC, Intel Xeon).", "relaxations with a learned potential, and not DFT (64 atoms): 10 s on one shared H100.", "relaxations with the learned potential PET-MAD, and not DFT (64 atoms): 156 s on 16 vCPUs (AMD EPYC).", "r²SCAN+rVV10 single point in our DFT code, 7 runs (100 atoms): 32 to 105 s each on 16 vCPUs (AMD EPYC).", "r²SCAN+rVV10 relaxation in our DFT code, 12 runs (100 atoms): 44 to 358 s each on 16 vCPUs (AMD EPYC, Intel Xeon).", "HSE06 single point in our DFT code (100 atoms): 16 s on one H200.", "HSE06 relaxation in our DFT code, 18 runs (100 atoms): 11 to 33 s each on one H200.", "HSE06 search for a lower electronic state in our DFT code, 5 runs (100 atoms): 28 to 58 s each on one H200.", "HSE06 search for a lower electronic state in our DFT code, in which at least one calculation stopped for want of memory (100 atoms): 3,920 s on 16 vCPUs (Intel Xeon).", "HSE06 search for a lower electronic state in our DFT code (100 atoms): 881 s on 60 vCPUs (Intel Xeon).", "r²SCAN+rVV10 search for a lower electronic state in our DFT code, 6 runs (100 atoms): 99 to 416 s each on 16 vCPUs (AMD EPYC, Intel Xeon).", "screened hybrid single point in our DFT code (100 atoms): 31 s on one H200.", "screened hybrid single point with a search for a lower electronic state in our DFT code, 5 runs (100 atoms): 42 to 106 s each on one H200.", "rev-vdW-DF2 single point in our DFT code (100 atoms): 28 s on 16 vCPUs (AMD EPYC).", "rev-vdW-DF2 relaxation with a search for a lower electronic state in our DFT code, 5 runs (100 atoms): 74 to 285 s each on 16 vCPUs (AMD EPYC, Intel Xeon).", "r²SCAN+rVV10 spin–orbit single point in our DFT code (100 atoms): 14 s on one H100.", "r²SCAN+rVV10 spin–orbit single point with a search for a lower electronic state in our DFT code, 5 runs (100 atoms): 10 to 25 s each on one H200.", "HSE06 search for a lower electronic state in our DFT code (100 atoms): 2,415 s on 16 vCPUs (Intel Xeon)."]}